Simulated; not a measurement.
{"formula": "BiInO3", "space_group": "Pna2_1", "property": "core-level binding energy in X-ray photoemission", "of": {"line": "O 1s"}, "method": {"name": "HSE06 without the valence electrons' spin–orbit coupling, with a core electron taken out of one atom in a supercell of 80 atoms, and the valence electrons relaxed (ΔSCF)", "program": "dft", "known_error": "In our tests without moments, this calculation in HSE06 missed 25 measured lines of B to Ti by 0.45 eV on average, mostly on the low side."}, "notes": ["The hole leaves the supercell charged. The DFT code adds 0.37 eV for its periodic images, with the electrons' permittivity of 5.2 to 5.6 that it gives in r²SCAN.", "Counted from the valence band's top, an energy tells as much of that top as of the atom's charge, and a spectrum that is counted from the Fermi level would lie higher.", "The sites of O are numbered as the structure lists them, and a value without a site is the mean over its atoms.", "The energies are the calculation's own, with no measured line to set their scale. In the supercell, the DFT code's search for a lower state of the electrons was off. Satellites, vibrations and surfaces are left out.", "The remaining notes are on the crystal's structure and ground state.", "With spin–orbit coupling a gap in r²SCAN is usually too narrow, so it needn't be nearer the real one than the gap without."], "values": {"binding_energy_from_the_valence_band_top_eV": 526.83, "binding_energy_from_the_valence_band_top_by_site_eV": {"O1": 526.88, "O2": 526.86, "O3": 526.75}, "counted_from": "the valence band's top"}, "structure": {"cell": {"a": 5.964, "b": 5.624, "c": 8.437}, "sites": [["Bi", "4a", 0.062, 0.0049, 0], ["In", "4a", 0.0023, 0.5024, 0.2208], ["O", "4a", 0.0457, 0.6109, 0.4619], ["O", "4a", 0.1671, 0.163, 0.2253], ["O", "4a", 0.2046, 0.1971, 0.6427]], "relaxed_in": "r²SCAN", "starting_structure": "a calculated one from the Materials Project"}, "ground_state": {"method": "r²SCAN", "program": "dft", "energy_above_hull_meV_per_atom": 29, "magnetic_order": "none"}, "notes_on_the_results": {"notes": ["The same calculation in plain r²SCAN gives a mean of 528.05 eV. Part of that difference is the core's own, and alike in all of the element's crystals.", "The remaining notes are on the crystal's structure and ground state.", "Without spin–orbit coupling, a wide gap in r²SCAN of an oxide of Bi is typically within about 10% of the measured edge of absorption."]}, "run_times": {"this_property": ["HSE06 single point (20 atoms, 16 k-points): 99 s on 16 vCPUs (Intel Xeon).", "r²SCAN DFPT permittivity and Born charges with their ground state (20 atoms, 36 k-points, 144-point k-mesh for the field's response in a reduced basis): 2.3 min on 16 vCPUs (AMD EPYC).", "pydefect, image-charge correction: 2 s on 4 vCPUs (AMD EPYC).", "HSE06 ΔSCF core-level binding energy from a ground state and a spin-polarised core-hole run, 3 runs (80 atoms, 4 k-points): 28 to 33 min each on 32 vCPUs (AMD EPYC), summing to 90 min.", "r²SCAN single point (20 atoms, 16 k-points): 5 s on 4 vCPUs (AMD EPYC).", "r²SCAN ΔSCF core-level binding energy from a ground state and a spin-polarised core-hole run, 3 runs (80 atoms, 4 k-points): 50 to 53 s each on 16 vCPUs (AMD EPYC), summing to 2.6 min.", "Together these used 50 vCPU-hours."]}}